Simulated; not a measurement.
{"formula": "InAlP2", "space_group": "P-4m2", "property": "a dopant's or impurity's charge states, levels and formation energy", "of": {"defect": "Nb on Al's site"}, "series": ["Guests on Al's site in InAlP2 (P-4m2)", "Nb on Al's site in different crystals"], "results": {"r²SCAN": {"method": {"name": "r²SCAN supercell at one k-point, searched from several starting structures in PBEsol, corrected for its size, and set against HSE06's band edges, with the energies of the states that are stable or nearly so from a larger supercell of 96 atoms", "program": "VASP 6.6.1 for the supercells and the alignment of the band edges, and our DFT code for the host's permittivities, gap in HSE06 and competing phases, with our own scripts for the search, the relaxations and the size correction", "known_error": "As it's run here, against 33 measured levels of 4d and 5d metals on a site (21 in Si or Ge), this method was 0.18 eV off on average, or 14% of the gap (35% at worst), and mostly too high, where guessing mid-gap is 26% off. Any that it didn't find in the gap (5) count as at its edge. That passed our mark. The tests of the method as it's run here weren't blind: the calculation, and our rules for which values count, were refined after results on those cases had been seen, though nothing was fitted to them. Formation energies were checked only for 8 interstitial 3d metals in Si, and were 0.43 eV (16%) from measured ones on average, and mostly too low.", "formation_energies": "They are VASP's, all shifted by under 0.01 eV, which is our DFT code's difference from it on single points at a charge of 0, each with its own elements. That is because VASP's PAW files here are lighter."}, "values": {"host_band_gap_in_HSE06_eV": 2.27, "stable_charges": [2, 1, 0, -1], "transition_levels": [{"charges": "+2/+1", "above_valence_band_eV": 0.34, "below_conduction_band_eV": 1.93}, {"charges": "+1/0", "above_valence_band_eV": 0.88, "below_conduction_band_eV": 1.39}, {"charges": "0/-1", "above_valence_band_eV": 2.15, "below_conduction_band_eV": 0.12}], "formation_energy_with_fermi_level_at_valence_band_top_eV": {"+2": 1.28, "+1": 1.62, "0": 2.5, "-1": 4.64, "-2": 7.51}, "formation_energy_with_fermi_level_in_mid_gap_eV": 2.5, "growth_for_these_energies": {"favours_the_defect": "most", "chemical_potentials_from_elements_at_0_K_eV": {"Nb": -1.45, "Al": -0.74}, "in_equilibrium_with": ["the phases into which the crystal would decompose, in its place", "solid AlP from the Materials Project", "solid NbP from the Materials Project"]}, "unpaired_electrons": {"+2": 0, "+1": 1, "0": 2, "-1": 3}, "capture_of_a_carrier": {"charge_before": 1, "captures": "electron", "zero_phonon_line_eV": 1.39, "relaxation_energy_eV": 0.13, "mean_phonon_energy_meV": 35, "huang_rhys_factor": 3.9, "classical_barrier_to_nonradiative_capture_eV": 2.91, "emission_peak_if_radiative_eV": 1.25, "emission_width_at_300_K_eV": 0.21}}, "bader_charges": {"method": "Bader's partition of r²SCAN's density in our DFT code, on VASP's structures and spins, in units of e. They are usually much smaller than formal charges.", "by_the_cell's_charge": {"+2": {"guest": 1.62, "atom_that_it_replaces": 2.2, "nearest_neighbours": [{"element": "P", "count": 4, "mean_charge": -1.26, "in_the_perfect_crystal": -1.59}]}, "+1": {"guest": 1.5, "atom_that_it_replaces": 2.2, "nearest_neighbours": [{"element": "P", "count": 4, "mean_charge": -1.33, "in_the_perfect_crystal": -1.59}]}, "0": {"guest": 1.35, "atom_that_it_replaces": 2.2, "nearest_neighbours": [{"element": "P", "count": 4, "mean_charge": -1.36, "in_the_perfect_crystal": -1.59}]}, "−1": {"guest": 1.19, "atom_that_it_replaces": 2.2, "nearest_neighbours": [{"element": "P", "count": 4, "mean_charge": -1.4, "in_the_perfect_crystal": -1.59}]}}}, "second_code": {"method": "Our DFT code repeated the stable states in r²SCAN as single points on VASP's structures and spins, with its own PAW files and its own energies of the elements. It then searched each for a lower electronic state, with the spin free and the atoms held. The structures, the band edges, any change in a larger supercell and any hydrogen-like estimate are taken from the first calculation, so those aren't checked.", "levels_above_valence_band": {"(+2/+1)": {"VASP_eV": 0.34, "dft_eV": 0.34, "difference_as_percent_of_the_gap": 0.2}, "(+1/0)": {"VASP_eV": 0.88, "dft_eV": 0.88, "difference_as_percent_of_the_gap": -0.1}, "(0/−1)": {"VASP_eV": 2.15, "dft_eV": 2.15, "difference_as_percent_of_the_gap": -0.2}}, "formation_energy_from_the_elements_in_mid_gap": {"VASP_eV": 1.78, "dft_eV": 1.78, "difference_as_percent": 0.0}, "search_by_charge": {"+2": "It found no state more than 0.05 eV lower.", "+1": "It found no state more than 0.05 eV lower.", "0": "It found no state more than 0.05 eV lower.", "−1": "It found no state more than 0.05 eV lower."}}, "g0w0": {"method": "Our DFT code ran G₀W₀ from r²SCAN, without spin–orbit coupling, on the host's own cell, with a k-mesh of 4×4×3, and on the defect's closed shells, with the supercell's 48 sites and one k-point. A closed shell's quasiparticle gives the level with the atoms held, and our own code corrects that for the cell's size, taking its charge as a point. VASP's energy of the relaxation that follows is added where an electron leaves, and subtracted where one arrives. A level that takes several electrons at once is the mean of its steps. These levels weren't converged in the cell's size or checked against measurements, and a d or f level can depend strongly on the functional from which G₀W₀ starts.", "host's_gap_eV": 2.49, "levels": {"(+2/+1)": {"r²SCAN's_level_as_percent_of_HSE06's_gap": 15, "G₀W₀'s_level_above_its_valence_band_eV": 0.48, "as_percent_of_its_gap": 19, "steps": [{"from_charge": 2, "to_charge": 1, "G₀W₀'s_level_with_the_atoms_held_eV": 0.58, "r²SCAN's_relaxation_energy_eV": 0.14, "change_in_a_larger_supercell_eV": 0.04}]}}}}, "HSE06": {"method": {"name": "HSE06 supercell at one k-point, with the atoms relaxed from where r²SCAN left them after a search in PBEsol, and corrected for its size, with r²SCAN's changes of energy in a larger supercell of 96 atoms", "program": "Our DFT code, after the semilocal runs in VASP 6.6.1, with our own scripts for the search, the relaxations and the size correction", "known_error": "As it's run here, against 33 measured levels of 4d and 5d metals on a site (21 in Si or Ge), this method was 0.12 eV off on average, or 10% of the gap (32% at worst), and mostly too high, where guessing mid-gap is 26% off. Any that it didn't find in the gap (6) count as at its edge. That passed our mark. The tests of the method as it's run here weren't blind: the calculation, and our rules for which values count, were refined after results on those cases had been seen, though nothing was fitted to them."}, "values": {"host_band_gap_eV": 2.27, "stable_charges": [2, 1, 0, -1], "transition_levels": [{"charges": "+2/+1", "above_valence_band_eV": 0.19, "below_conduction_band_eV": 2.07}, {"charges": "+1/0", "above_valence_band_eV": 0.79, "below_conduction_band_eV": 1.48}, {"charges": "0/-1", "above_valence_band_eV": 2.09, "below_conduction_band_eV": 0.17}], "capture_of_a_carrier": {"charge_before": 1, "captures": "electron", "zero_phonon_line_eV": 1.48, "relaxation_energy_eV": 0.16, "mean_phonon_energy_meV": 39, "huang_rhys_factor": 4.0, "classical_barrier_to_nonradiative_capture_eV": 2.81, "emission_peak_if_radiative_eV": 1.32, "emission_width_at_300_K_eV": 0.23}}}, "DD-RSH-CAM": {"method": {"name": "DD-RSH-CAM supercell at one k-point, with the atoms relaxed from where r²SCAN left them after a search in PBEsol, and corrected for its size, with r²SCAN's changes of energy in a larger supercell of 96 atoms", "program": "Our DFT code, after the semilocal runs in VASP 6.6.1, with our own scripts for the search, the relaxations and the size correction", "known_error": "As it's run here, against 31 measured levels of 4d and 5d metals on a site (21 in Si or Ge), this method was 0.17 eV off on average, or 13% of the gap (32% at worst), and mostly too high, where guessing mid-gap is 25% off. Any that it didn't find in the gap (6) count as at its edge. That passed our mark. It gave no value for 2 more. The tests of the method as it's run here weren't blind: the calculation, and our rules for which values count, were refined after results on those cases had been seen, though nothing was fitted to them."}, "values": {"host_band_gap_eV": 2.38, "stable_charges": [2, 1, 0, -1], "transition_levels": [{"charges": "+2/+1", "above_valence_band_eV": 0.23, "below_conduction_band_eV": 2.14}, {"charges": "+1/0", "above_valence_band_eV": 0.83, "below_conduction_band_eV": 1.55}, {"charges": "0/-1", "above_valence_band_eV": 2.17, "below_conduction_band_eV": 0.21}], "capture_of_a_carrier": {"charge_before": 1, "captures": "electron", "zero_phonon_line_eV": 1.55, "relaxation_energy_eV": 0.16, "mean_phonon_energy_meV": 39, "huang_rhys_factor": 4.2, "classical_barrier_to_nonradiative_capture_eV": 2.93, "emission_peak_if_radiative_eV": 1.38, "emission_width_at_300_K_eV": 0.24}}}}, "agreement": "The functionals r²SCAN, HSE06 and DD-RSH-CAM agree that this defect can turn positive (a donor level) or negative (an acceptor level), and that it is stable at a charge of +2, +1, 0 and −1. A level counts here however deep it is, and needn't dope the crystal. Of the levels that can be compared, (+2/+1) differs most: r²SCAN, HSE06 and DD-RSH-CAM put it 15%, 8% and 10% of the way up their gaps, and differ by 7% of the gap. These results aren't independent: the hybrids start from r²SCAN's structures and spins, or from each other's, and try no other charge, and r²SCAN takes HSE06's band edges.", "formation_energy_from_the_elements_in_mid_gap": {"about": "The guest comes from its element at 0 K, and any atom that it replaces returns to its own, so no compound limits their chemical potentials. The Fermi level is in the middle of HSE06's gap, and each method has its own lowest charge there. The elements have r²SCAN's structures and magnetic orders in each method, but for weak moments and moves worth under 0.05 eV, and any change that r²SCAN found in a larger supercell is added in each. Unless it's noted otherwise, the r²SCAN and rev-vdW-DF2 values are VASP's, shifted by our DFT code's difference from it on single points in r²SCAN. The HSE06 value comes from the same code and supercells as its levels, with no dispersion forces. The rev-vdW-DF2 value comes from single points in VASP on r²SCAN's structures and spins, at each charge within 0.5 eV of the lowest in r²SCAN. HSE06's and rev-vdW-DF2's formation energies haven't been checked against measurements. HSE06's value rests on elemental Nb, and a hybrid is poorly suited to a metal with partly filled d bands.", "r²SCAN": {"program": "VASP, shifted towards our DFT code", "charge": 0, "energy_eV": 1.78}, "HSE06": {"program": "our DFT code", "charge": 0, "energy_eV": 1.77, "by_charge_with_fermi_level_at_valence_band_top_eV": {"+2": 0.79, "+1": 0.98, "0": 1.77, "−1": 3.86}}, "rev-vdW-DF2": {"program": "VASP, shifted towards our DFT code", "charge": 0, "energy_eV": 2.21}, "agreement": {"on_the_sign": "they agree", "spread_eV": 0.44, "spread_as_percent_of_the_mean_size": 23}}, "explaining_quantities": {"about": "These are for the first supercell, and the charges that came out stable, except those whose energy is only an estimate. Each functional relaxes from the last one's structure, and stops once it's predicted to gain under 8 meV more (16 in r²SCAN, after its first step), so distances may be a few hundredths of an Å off its own minimum, or still the last one's. One k-point can split bonds that should be equal, by as much as 6% for a soft centre in a narrow gap, and so a splitting of that size doesn't show a real distortion. A guest's move off its site may be false too. Orbitals are Kohn–Sham ones at the supercell's one k-point, which misses the band edges, and count from that functional's own valence-band top with no correction for the cell's charge, so they aren't transition levels. The nearest atoms needn't all be bonded.", "host_band_edges_on_r²SCAN's_structure_with_the_mean_potentials_aligned": {"r²SCAN": {"valence_band_top_eV": 0.0, "conduction_band_bottom_eV": 1.92}, "HSE06": {"valence_band_top_eV": -0.27, "conduction_band_bottom_eV": 2.0}}, "host_static_permittivity_in_r²SCAN_principal_values": [10.9, 10.9, 11.0], "r²SCAN": {"moments_and_shares": "within VASP's atomic spheres", "nearest_atoms_of_the_replaced_atom_Å": {"P": [2.39, 2.39, 2.39, 2.39]}, "by_charge": {"+2": {"no_atom_moved_in_this_functional": true, "nearest_atoms_Å": {"P": [2.39, 2.39, 2.41, 2.41]}, "guest_off_its_site_Å": 0.02, "largest_move_of_a_host_atom_Å": 0.08, "the_cell's_moment_μB": 0, "highest_filled_orbital": {"eV": -0.48, "percent_on_the_guest": 2}, "lowest_empty_orbital": {"eV": 0.61, "percent_on_the_guest": 74}}, "+1": {"nearest_atoms_Å": {"P": [2.44, 2.45, 2.45, 2.45]}, "guest_off_its_site_Å": 0.01, "largest_move_of_a_host_atom_Å": 0.07, "the_cell's_moment_μB": 1, "moment_on_the_guest_μB": 0.7, "highest_filled_orbital": {"eV": 0.3, "percent_on_the_guest": 73}, "lowest_empty_orbital": {"eV": 0.89, "percent_on_the_guest": 68}}, "0": {"nearest_atoms_Å": {"P": [2.47, 2.48, 2.48, 2.48]}, "guest_off_its_site_Å": 0.01, "largest_move_of_a_host_atom_Å": 0.09, "the_cell's_moment_μB": 2, "moment_on_the_guest_μB": 1.27, "highest_filled_orbital": {"eV": 0.75, "percent_on_the_guest": 68}, "lowest_empty_orbital": {"eV": 1.97, "percent_on_the_guest": 59}}, "-1": {"nearest_atoms_Å": {"P": [2.49, 2.49, 2.49, 2.49]}, "guest_off_its_site_Å": 0.13, "largest_move_of_a_host_atom_Å": 0.18, "the_cell's_moment_μB": 3, "moment_on_the_guest_μB": 1.6, "highest_filled_orbital": {"eV": 1.79, "percent_on_the_guest": 62}, "lowest_empty_orbital": {"eV": 2.17, "percent_on_the_guest": 17}}}}, "HSE06": {"moments_and_shares": "Hirshfeld's and Voronoi's, in our DFT code", "nearest_atoms_of_the_replaced_atom_Å": {"P": [2.39, 2.39, 2.39, 2.39]}, "by_charge": {"+2": {"nearest_atoms_Å": {"P": [2.39, 2.39, 2.41, 2.41]}, "guest_off_its_site_Å": 0.01, "largest_move_of_a_host_atom_Å": 0.08, "the_cell's_moment_μB": 0, "highest_filled_orbital": {"eV": -0.51, "percent_on_the_guest": 1}, "lowest_empty_orbital": {"eV": 1.09, "percent_on_the_guest": 53}}, "+1": {"nearest_atoms_Å": {"P": [2.43, 2.43, 2.44, 2.44]}, "guest_off_its_site_Å": 0.0, "largest_move_of_a_host_atom_Å": 0.06, "the_cell's_moment_μB": 1, "moment_on_the_guest_μB": 0.8, "highest_filled_orbital": {"eV": 0.1, "percent_on_the_guest": 49}, "lowest_empty_orbital": {"eV": 1.4, "percent_on_the_guest": 49}}, "0": {"nearest_atoms_Å": {"P": [2.47, 2.47, 2.47, 2.47]}, "guest_off_its_site_Å": 0.01, "largest_move_of_a_host_atom_Å": 0.09, "the_cell's_moment_μB": 2, "moment_on_the_guest_μB": 1.49, "highest_filled_orbital": {"eV": 0.61, "percent_on_the_guest": 48}, "lowest_empty_orbital": {"eV": 2.4, "percent_on_the_guest": 34}}, "-1": {"nearest_atoms_Å": {"P": [2.49, 2.49, 2.49, 2.49]}, "guest_off_its_site_Å": 0.12, "largest_move_of_a_host_atom_Å": 0.18, "the_cell's_moment_μB": 3, "moment_on_the_guest_μB": 1.96, "highest_filled_orbital": {"eV": 1.76, "percent_on_the_guest": 41}, "lowest_empty_orbital": {"eV": 2.55, "percent_on_the_guest": 9}}}}, "DD-RSH-CAM": {"moments_and_shares": "Hirshfeld's and Voronoi's, in our DFT code", "nearest_atoms_of_the_replaced_atom_Å": {"P": [2.39, 2.39, 2.39, 2.39]}, "by_charge": {"+2": {"nearest_atoms_Å": {"P": [2.39, 2.39, 2.4, 2.4]}, "guest_off_its_site_Å": 0.01, "largest_move_of_a_host_atom_Å": 0.08, "the_cell's_moment_μB": 0, "highest_filled_orbital": {"eV": -0.51, "percent_on_the_guest": 1}, "lowest_empty_orbital": {"eV": 1.28, "percent_on_the_guest": 52}}, "+1": {"nearest_atoms_Å": {"P": [2.43, 2.43, 2.43, 2.43]}, "guest_off_its_site_Å": 0.01, "largest_move_of_a_host_atom_Å": 0.06, "the_cell's_moment_μB": 1, "moment_on_the_guest_μB": 0.82, "highest_filled_orbital": {"eV": -0.02, "percent_on_the_guest": 46}, "lowest_empty_orbital": {"eV": 1.58, "percent_on_the_guest": 48}}, "0": {"nearest_atoms_Å": {"P": [2.47, 2.47, 2.47, 2.47]}, "guest_off_its_site_Å": 0.01, "largest_move_of_a_host_atom_Å": 0.09, "the_cell's_moment_μB": 2, "moment_on_the_guest_μB": 1.51, "highest_filled_orbital": {"eV": 0.5, "percent_on_the_guest": 45}, "lowest_empty_orbital": {"eV": 2.56, "percent_on_the_guest": 32}}, "-1": {"nearest_atoms_Å": {"P": [2.48, 2.49, 2.49, 2.49]}, "guest_off_its_site_Å": 0.12, "largest_move_of_a_host_atom_Å": 0.18, "the_cell's_moment_μB": 3, "moment_on_the_guest_μB": 1.98, "highest_filled_orbital": {"eV": 1.72, "percent_on_the_guest": 40}, "lowest_empty_orbital": {"eV": 2.68, "percent_on_the_guest": 7}}}}}, "structure": {"host": {"relaxed_in": "r²SCAN", "relaxed_by": "our DFT code", "cell": {"a": 4.016, "c": 5.694}, "sites": [["In", "1a", 0, 0, 0], ["Al", "1c", 0.5, 0.5, 0.5], ["P", "2g", 0, 0.5, 0.2724]], "starting_structure": "a calculated one, made by putting other elements into a structure from the Materials Project or the Crystallography Open Database and relaxing it with the learned potential PET-OMat"}, "defect_in_r²SCAN": {"supercell_vectors_Å": [[-4.016, -8.033, -5.694], [4.016, -8.033, 5.694], [-8.033, 4.016, 5.694]], "the_16_nearest_atoms_from_the_guest_by_charge_Å": {"+2": [["P", 2.01, 0.02, -1.29], ["P", -2.01, 0.0, -1.29], ["P", -0.01, 2.04, 1.27], ["P", 0.0, -2.04, 1.27], ["In", 2.06, -2.0, 2.85], ["In", -2.05, -2.0, 2.86], ["In", 2.05, 2.0, 2.86], ["In", 2.0, -2.05, -2.89], ["In", -2.06, 2.01, 2.88], ["Al", 4.07, 0.01, 0.02], ["Al", -4.07, 0.01, 0.02], ["In", -1.99, -2.06, -2.9], ["Al", 0.0, -4.08, -0.06], ["In", -1.99, 2.06, -2.9], ["Al", 0.0, 4.08, -0.05], ["In", 2.01, 2.08, -2.89]], "+1": [["P", 2.07, 0.02, -1.29], ["P", -2.07, 0.01, -1.3], ["P", 0.0, -2.08, 1.3], ["P", -0.01, 2.08, 1.3], ["In", 2.01, -2.03, -2.86], ["In", 2.05, -2.01, 2.85], ["In", 2.04, 2.01, 2.86], ["In", -2.04, -2.01, 2.87], ["In", -2.0, -2.04, -2.88], ["In", -2.0, 2.04, -2.89], ["In", -2.04, 2.01, 2.88], ["Al", 0.01, -4.07, -0.03], ["In", 2.02, 2.06, -2.87], ["Al", 0.0, 4.07, -0.03], ["Al", -4.08, 0.0, 0.02], ["Al", 4.08, 0.01, 0.03]], "0": [["P", -0.01, -2.09, 1.33], ["P", -0.01, 2.09, 1.33], ["P", 2.08, 0.01, -1.34], ["P", -2.09, 0.0, -1.34], ["In", 2.03, -2.02, 2.85], ["In", 2.02, 2.03, 2.86], ["Al", 0.0, -4.04, -0.01], ["In", 2.02, -2.02, -2.87], ["In", -2.03, -2.02, 2.86], ["In", -2.03, 2.03, 2.86], ["Al", -0.01, 4.05, -0.01], ["Al", 4.05, 0.01, 0.0], ["In", -2.02, -2.02, -2.87], ["In", -2.02, 2.03, -2.88], ["In", 2.02, 2.04, -2.87], ["Al", -4.06, 0.0, -0.01]], "-1": [["P", 2.18, 0.01, -1.2], ["P", -0.01, -2.04, 1.43], ["P", -0.01, 2.05, 1.42], ["P", -2.19, 0.0, -1.2], ["In", 2.03, -2.0, -2.72], ["In", 2.03, 2.02, -2.73], ["In", -2.06, -2.0, -2.72], ["In", -2.05, 2.01, -2.72], ["Al", 0.0, -4.02, 0.14], ["Al", -0.04, 4.03, 0.14], ["In", 1.99, -2.02, 2.95], ["Al", 4.1, 0.01, 0.13], ["In", 1.99, 2.03, 2.96], ["In", -2.01, 2.02, 2.96], ["In", -2.01, -2.02, 2.96], ["Al", -4.12, -0.01, 0.11]]}}}, "notes": {"on all the methods": ["Charges from +2 to −2 were calculated, in a supercell of 48 atoms whose images lie 10.6 Å apart. There, at one mean-value k-point, away from Γ, VASP relaxed 34 defect structures with PBEsol, and then, with r²SCAN, the best at each charge that the defect held. A relaxation stops, often at its first step in the second functional, once it is predicted to gain under 4 meV more in the first or 8 meV in the second (16 after its first step), and that gain is counted. One that runs out of steps may have up to 50 meV left. The size correction (after Kumagai and Oba) uses a static permittivity of 10.9 to 11.0 by axis. Of the structures in PBEsol, 16 began from random distortions, at charges of +2, +1, 0 and −1. Where PBEsol left other forms near the best there, the lowest few were relaxed in r²SCAN too. That stage found no clearly lower state that is counted.", "Only the nearest neighbours are listed, so longer bonds may be left out.", "Every value leaves out spin–orbit coupling, which in r²SCAN narrows the host's gap by 0.05 eV (3%).", "The host was relaxed with its symmetry kept. On a coarser k-mesh that both codes took, VASP's gap with the supercell's PAW files differs from our DFT code's in HSE06 by +0.003 eV (+0.1%), and in DD-RSH-CAM by +0.011 eV (+0.5%).", "DD-RSH-CAM's share of exact exchange comes from the electronic permittivity in r²SCAN, and wasn't made self-consistent. Fitted to the screening in the random-phase approximation on r²SCAN's bands, its inverse range is 1.22 Å⁻¹.", "The search can still miss a lower structure. In 91 settled defects of a random sample, twelve further random starting structures at each charge that they held lowered the least energy at some Fermi level by over 0.1 eV in 11, in r²SCAN's first supercell. The median of those falls was 0.4 eV (17% of the gap), and the largest 1.9 eV. Counting unstable charges too, 27 of 424 states fell by over 0.1 eV. This record's values include no such further random structures.", "To scale any error here, 0.1 eV is 4.4% of this crystal's gap in HSE06. The tests and other runs of ours that the methods' notes cite mostly used earlier builds of the programs."], "on r²SCAN": ["Aligned by the mean electrostatic potential, HSE06's valence-band top lies 0.27 eV below r²SCAN's, and its conduction-band bottom 0.08 eV above r²SCAN's, whose gap is 1.92 eV with the supercell's settings. Unless it is said below, a deep level stays put while those edges move, so its depth changes by that edge's shift.", "With r²SCAN, VASP also relaxed the states that are stable or nearly so in a larger supercell, of 96 atoms whose images lie 13.9 Å apart, and corrected them likewise. That changed their energies by +0.05 eV at +2, +0.10 eV at +1, +0.05 eV at 0 and −0.09 eV at −1. The results include those changes, while the structures and the relaxation that follows a capture are the first cell's. Any other charge takes the change of the nearest one that was repeated. Counting from the valence-band top, the first cell alone gave (+2/+1) at 0.29 eV; (+1/0) at 0.93 eV. A still larger cell might move (0/−1) by up to as much again, either way.", "At a charge of +2, it has 4 P at 2.40 Å, where Al had 4 P at 2.39 Å. At a charge of +1, with one unpaired electron and 83% of the atoms' spin on one Nb, it has 4 P at 2.45 Å, where Al had 4 P at 2.39 Å. At a charge of 0, with two unpaired electrons and 80% of the atoms' spin on one Nb, it has 4 P at 2.48 Å, where Al had 4 P at 2.39 Å. At a charge of −1, with three unpaired electrons and 77% of the atoms' spin on one Nb, it has 4 P at 2.49 Å, where Al had 4 P at 2.39 Å.", "These energies put the crystal 14 meV per atom above its competing phases of other formulas, which is within the functional's error, so it is taken as level with them, which narrows the chemical potentials' range or fixes them.", "At a charge of +1 the defect can capture an electron from the conduction-band bottom, which frees 1.39 eV. The atoms then move, by 0.9 amu^½ Å in mass-weighted distance, and give 0.13 eV to phonons, so the emission peaks at 1.25 eV. Of that relaxation, 0.05 eV is the correction for the cell's size, mostly for the ions' polarisation beyond it. The motion and its forces are only those within the cell. By the forces that set off that motion, the phonons' mean energy is 35 meV, and so the Huang–Rhys factor is 3.9. That makes the band 0.16 eV wide at half its height in the cold, and 0.21 eV at 300 K. The two states' parabolas cross 2.9 eV up, which is the classical barrier to capture without light. Any error in HSE06's gap passes into these energies. Stiff modes rule the phonons' mean energy, so the Huang–Rhys factor is a lower bound. This isn't the light of a transition within Nb's own d or f shells, which wasn't calculated. In our tests of an earlier version of this method in GaN, emission peaks were 0.15 to 0.9 eV too low, or 4 to 26% of its gap.", "Where Nb has a partly filled d or f shell, its levels are less sure, since r²SCAN misplaces such a shell.", "At a charge of −2, where it isn't stable, the last carriers may be the band's own, which only so small a cell holds near the defect.", "The chemical potentials rest on energies at 0 K in r²SCAN, by our DFT code, of the elements, the host and any competing phases, each relaxed within its symmetry and searched for lower magnetic states in small cells. Those phases were picked from lists of known and predicted crystals by earlier calculations and learned potentials' estimates, so one may have been missed. Unmeasured cells that seem to be only the host with a little of the guest weren't counted.", "The formation energy depends only on the difference between the two chemical potentials, and other pairs may give the same."], "on HSE06": ["Our DFT code then relaxed the perfect cell and six of the defect's structures in HSE06, on the same lattice. The perfect cell's atoms hardly moved. The valence-band top and the gap of 2.27 eV are HSE06's by our DFT code for the crystal's own cell, whose atoms were relaxed likewise, but on a k-mesh and with its symmetry kept. That hardly changed the gap.", "At each structure's end our DFT code searched for a lower electronic state, with the net spin free. The atoms were held in that search, so it can miss a state that is lower only once they have moved. At a charge of −2 the state that counts is that search's, with four unpaired electrons, and lies 0.09 eV below the state with two unpaired electrons from which the search began, which is part of its gain on relaxing.", "With r²SCAN, VASP also relaxed the states that are stable or nearly so in a larger supercell, of 96 atoms whose images lie 13.9 Å apart, and corrected them likewise. That changed their energies by +0.05 eV at +2, +0.10 eV at +1, +0.05 eV at 0 and −0.09 eV at −1. HSE06 wasn't run in that cell, and its energies at those charges are given the same changes. A still larger cell might move a level by up to as much again, either way. Any other charge takes the change of the nearest one that was repeated.", "As the Fermi level rises through the gap, the defect's charge goes from +2 to +1, then 0, then −1. (+2/+1) lies 0.19 eV above the valence-band top and 2.07 eV below the conduction-band bottom. (+1/0) lies 0.79 eV above the valence-band top and 1.48 eV below the conduction-band bottom. (0/−1) lies 2.09 eV above the valence-band top and 0.17 eV below the conduction-band bottom.", "Counting from the valence-band top, the study from r²SCAN's energies, in the same gap, has (+2/+1) at 0.34 eV; (+1/0) at 0.88 eV; (0/−1) at 2.15 eV.", "At a charge of +2, it has 4 P at 2.40 Å, where Al had 4 P at 2.39 Å. At a charge of +1, with one unpaired electron and 80% of the atoms' spin on one Nb, it has 4 P at 2.43 Å, where Al had 4 P at 2.39 Å. At a charge of 0, with two unpaired electrons and 74% of the atoms' spin on one Nb, it has 4 P at 2.47 Å, where Al had 4 P at 2.39 Å. At a charge of −1, with three unpaired electrons and 65% of the atoms' spin on one Nb, it has 4 P at 2.49 Å, where Al had 4 P at 2.39 Å.", "The defect's own relaxation in HSE06 gained 0.01 eV at +2, 0.01 eV at +1, 0.00 eV at 0, 0.01 eV at −1 and 0.10 eV at −2.", "At a charge of +1 the defect can capture an electron from the conduction-band bottom, which frees 1.48 eV. The atoms then move, by 1.1 amu^½ Å in mass-weighted distance, and give 0.16 eV to phonons, so the emission peaks at 1.32 eV. Of that relaxation, 0.05 eV is the correction for the cell's size, mostly for the ions' polarisation beyond it. The motion and its forces are only those within the cell. By the forces that set off that motion, the phonons' mean energy is 39 meV, and so the Huang–Rhys factor is 4.0. That makes the band 0.18 eV wide at half its height in the cold, and 0.23 eV at 300 K. The two states' parabolas cross 2.8 eV up, which is the classical barrier to capture without light. Any error in HSE06's gap passes into these energies. Stiff modes rule the phonons' mean energy, so the Huang–Rhys factor is a lower bound. This isn't the light of a transition within Nb's own d or f shells, which wasn't calculated. This hybrid's light, as it's calculated here, wasn't checked against measurement.", "Where Nb has a partly filled d or f shell, its levels are less sure, since its starting structures and spins come from semilocal functionals, and a hybrid too can misplace such a shell. That near the valence-band top, and at so high a charge, (+2/+1) may not lie in the gap at all, given the error of the correction for the cell's size."], "on DD-RSH-CAM": ["Our DFT code then relaxed the perfect cell and six of the defect's structures in DD-RSH-CAM, on the same lattice. The perfect cell's atoms moved by up to 0.01 Å, which gained 0.00 eV, and the defect's structures were given the same moves beforehand. The valence-band top and the gap of 2.38 eV are DD-RSH-CAM's by our DFT code for the crystal's own cell, whose atoms were relaxed likewise, but on a k-mesh and with its symmetry kept. That hardly changed the gap. DD-RSH-CAM's share of exact exchange falls from 100% at short range to 12% at long range, which is the inverse of the crystal's electronic permittivity, and is half way between at 0.4 Å.", "At each structure's end our DFT code searched for a lower electronic state, with the net spin free. The atoms were held in that search, so it can miss a state that is lower only once they have moved. At a charge of −2 the state that counts is that search's, with four unpaired electrons, and lies 0.07 eV below the state with two unpaired electrons from which the search began, which is part of its gain on relaxing.", "With r²SCAN, VASP also relaxed the states that are stable or nearly so in a larger supercell, of 96 atoms whose images lie 13.9 Å apart, and corrected them likewise. That changed their energies by +0.05 eV at +2, +0.10 eV at +1, +0.05 eV at 0 and −0.09 eV at −1. DD-RSH-CAM wasn't run in that cell, and its energies at those charges are given the same changes. A still larger cell might move a level by up to as much again, either way. Any other charge takes the change of the nearest one that was repeated.", "As the Fermi level rises through the gap, the defect's charge goes from +2 to +1, then 0, then −1. (+2/+1) lies 0.23 eV above the valence-band top and 2.14 eV below the conduction-band bottom. (+1/0) lies 0.83 eV above the valence-band top and 1.55 eV below the conduction-band bottom. (0/−1) lies 2.17 eV above the valence-band top and 0.21 eV below the conduction-band bottom.", "Counting from the valence-band top, the study from r²SCAN's energies, in HSE06's gap of 2.3 eV, has (+2/+1) at 0.34 eV; (+1/0) at 0.88 eV; (0/−1) at 2.15 eV. That puts (+2/+1) 1.93 eV, (+1/0) 1.39 eV and (0/−1) 0.12 eV below HSE06's conduction-band bottom.", "At a charge of +2, it has 4 P at 2.39 Å, where Al had 4 P at 2.39 Å. At a charge of +1, with one unpaired electron and 82% of the atoms' spin on one Nb, it has 4 P at 2.43 Å, where Al had 4 P at 2.39 Å. At a charge of 0, with two unpaired electrons and 75% of the atoms' spin on one Nb, it has 4 P at 2.47 Å, where Al had 4 P at 2.39 Å. At a charge of −1, with three unpaired electrons and 66% of the atoms' spin on one Nb, it has 4 P at 2.49 Å, where Al had 4 P at 2.39 Å.", "The defect's own relaxation in DD-RSH-CAM gained 0.00 eV at +2, 0.01 eV at +1, 0.00 eV at 0, 0.01 eV at −1 and 0.08 eV at −2.", "At a charge of +1 the defect can capture an electron from the conduction-band bottom, which frees 1.55 eV. The atoms then move, by 1.1 amu^½ Å in mass-weighted distance, and give 0.16 eV to phonons, so the emission peaks at 1.38 eV. Of that relaxation, 0.05 eV is the correction for the cell's size, mostly for the ions' polarisation beyond it. The motion and its forces are only those within the cell. By the forces that set off that motion, the phonons' mean energy is 39 meV, and so the Huang–Rhys factor is 4.2. That makes the band 0.19 eV wide at half its height in the cold, and 0.24 eV at 300 K. The two states' parabolas cross 2.9 eV up, which is the classical barrier to capture without light. Any error in DD-RSH-CAM's gap passes into these energies. Stiff modes rule the phonons' mean energy, so the Huang–Rhys factor is a lower bound. This isn't the light of a transition within Nb's own d or f shells, which wasn't calculated. This hybrid's light, as it's calculated here, wasn't checked against measurement.", "Where Nb has a partly filled d or f shell, its levels are less sure, since its starting structures and spins come from semilocal functionals, and a hybrid too can misplace such a shell. That near the valence-band top, and at so high a charge, (+2/+1) may not lie in the gap at all, given the error of the correction for the cell's size."]}, "run_times": ["HSE06 single point, with a search for lower states, in our DFT code, 2 runs (48 atoms): 66 to 139 s each on 8 vCPUs (AMD EPYC).", "HSE06 relaxation, with a search for lower states, in our DFT code, 7 runs (48 atoms): 31 to 2,012 s each on 8 vCPUs (AMD EPYC, Intel Xeon).", "HSE06 band edges of the host in our DFT code (4 atoms): 3 s on 16 vCPUs (AMD EPYC).", "HSE06 relaxation of the host's own cell in our DFT code (4 atoms): 10 s on 8 vCPUs (Intel Xeon).", "HSE06 band edges of the host in our DFT code (4 atoms): 5 s on 8 vCPUs (AMD EPYC).", "DD-RSH-CAM single point, with a search for lower states, in our DFT code, 2 runs (48 atoms): 85 to 163 s each on 8 vCPUs (AMD EPYC).", "DD-RSH-CAM relaxation, with a search for lower states, in our DFT code, 7 runs (48 atoms): 56 to 1,354 s each on 8 vCPUs (AMD EPYC, Intel Xeon).", "DD-RSH-CAM band edges of the host in our DFT code (4 atoms): 5 s on 16 vCPUs (AMD EPYC).", "DD-RSH-CAM relaxation of the host's own cell in our DFT code (4 atoms): 28 s on 8 vCPUs (Intel Xeon).", "DD-RSH-CAM band edges of the host in our DFT code (4 atoms): 12 s on 8 vCPUs (Intel Xeon).", "HSE06 single point of a reference in our DFT code, 2 runs (1 atoms): 11 to 20 s each on 8 vCPUs (AMD EPYC).", "r²SCAN single point, with a search for lower states, in our DFT code, 5 runs (48 atoms): 27 to 274 s each on 8 vCPUs (AMD EPYC, Intel Xeon).", "r²SCAN single point of a reference in our DFT code, 2 runs (1 atoms): 4 to 7 s each on 8 vCPUs (AMD EPYC, Intel Xeon).", "G₀W₀ of the host in our DFT code (4 atoms): 7 s on 16 vCPUs (AMD EPYC).", "G₀W₀ of a doped supercell in our DFT code (48 atoms): 48 s on 16 vCPUs (AMD EPYC)."]}